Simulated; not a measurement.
{"formula": "ZnFeF5", "space_group": "P-1", "property": "electric field gradients and quadrupole couplings", "method": {"name": "r²SCAN+U (U = 2.5 eV on Fe)", "program": "dft", "known_error": "In our tests on 74 crystals, none a known magnet or with a U, 83 quadrupole couplings lay typically 10% from the measured ones, but small ones can be far off, and in four salts with nearly degenerate d orbitals Fe's Mössbauer splittings were mostly 1.6 to 3 times too large."}, "notes": ["The gradients are for atoms at rest. Vzz is the tensor's principal value of largest size. A coupling is the size of eQVzz/h, for the isotope's tabulated quadrupole moment Q (Stone, IAEA, INDC(NDS)-0833, 2021). A site's number counts its element's sites in the structure's order.", "The gradients are those of the magnetic state, whose order, uneven filling of the orbitals or slight distortion can give a site a gradient or an asymmetry that the structure's symmetry forbids. Where it makes a site's atoms differ, the largest is given. An NQR line leaves out the hyperfine field of that order, which would split it.", "The remaining notes are on the crystal's structure and ground state.", "In our tests on five chlorides and bromides, the gap in r²SCAN with a U was up to 1.5 eV too narrow. We have tested no fluoride, whose gap may be several eV too narrow.", "r²SCAN+U can choose the wrong magnetic order, or give one to a crystal that really has none."], "caution": "Some of these results are doubtful; see the notes after them.", "values": {"sites": {"Zn": {"Vzz_1e21_V_per_m2": -6.48, "asymmetry": 0.65, "Vzz_axis": "towards a neighbouring F", "isotope": "67Zn", "quadrupole_coupling_size_MHz": 19.1, "highest_NQR_line_MHz": 5.35}, "Fe1": {"Vzz_1e21_V_per_m2": 3.86, "asymmetry": 0.4}, "Fe2": {"Vzz_1e21_V_per_m2": 5.38, "asymmetry": 0.37}, "F1": {"Vzz_1e21_V_per_m2": 8.59, "asymmetry": 0.95}, "F2": {"Vzz_1e21_V_per_m2": 12.4, "asymmetry": 0.04}, "F3": {"Vzz_1e21_V_per_m2": 13.3, "asymmetry": 0.05}, "F4": {"Vzz_1e21_V_per_m2": -7.9, "asymmetry": 0.91}, "F5": {"Vzz_1e21_V_per_m2": 9.95, "asymmetry": 0.43}}}, "structure": {"cell": {"a": 5.16, "b": 5.328, "c": 7.299, "alpha": 109.25, "beta": 97.06, "gamma": 107.26}, "sites": [["Zn", "2i", 0.4742, 0.2491, 0.7659], ["Fe", "1a", 0, 0, 0], ["Fe", "1g", 0, 0.5, 0.5], ["F", "2i", 0.1011, 0.8508, 0.7452], ["F", "2i", 0.1779, 0.3367, 0.6488], ["F", "2i", 0.2852, 0.9095, 0.1294], ["F", "2i", 0.2879, 0.3481, 0.0332], ["F", "2i", 0.3417, 0.7009, 0.4502]], "relaxed_in": "r²SCAN+U (U = 2.5 eV on Fe)", "starting_structure": "a calculated one from the Materials Project"}, "ground_state": {"method": "r²SCAN+U", "program": "dft", "energy_above_hull_meV_per_atom": 54, "magnetic_order": "antiferromagnetic"}, "notes_on_the_results": {"notes": ["Where the asymmetry is near 1, Vzz's sign and axis say little.", "The remaining notes are on the crystal's structure and ground state.", "The crystal's relaxation began in space group C2/c with 14 atoms in the primitive cell, and didn't keep that symmetry."]}, "run_times": {"this_property": ["r²SCAN+U single point with electric field gradients (28 atoms, 120 k-points, spin-polarised): 57 s on 16 vCPUs (AMD EPYC)."]}}